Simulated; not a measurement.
{"formula": "Pt2B", "space_group": "P6_3/mmc", "property": "the formation energy and the cohesive energy", "method": {"name": "the RPA on formation and cohesion, starting from the crystal as relaxed in r²SCAN", "program": "VASP 6.6.1", "as_run": ["VASP calculated the energy by the RPA, with exact exchange, on r²SCAN's orbitals, for the structure that r²SCAN relaxed, and moved no atom."], "by_quantity": ["formation energy, cohesive energy: RPA"], "in_general": "Exact exchange plus correlation in the random-phase approximation (RPA), on r²SCAN's orbitals, for the relaxed crystal, its elements and most free atoms, without vibrations. It takes metals and magnets. In our tests it missed 41 measured formation enthalpies by 0.05 eV per atom on average, and r²SCAN by 0.07. Twelve light insulators' cohesive energies were 0.1 to 0.4 eV per atom below the measurements in Goldzak et al. (2022). VASP gives the exchange and correlation energies. In a second check, our DFT code repeats them for the crystal and most elements, but no free atom. Our own scripts combine and extrapolate runs with several cutoffs, k-meshes, boxes and frozen cores.", "caveats": ["The error is judged from the changes with the k-mesh and from tests against a second program. The cohesive energy's error also has an allowance for the free atoms, which is largest, and partly a guess, for an open d shell. Both errors leave out the RPA's own error.", "The RPA's orbitals, r²SCAN's and not PBEsol's, were chosen here partly because they matched measured energies and volumes slightly better, in tests that may have included this crystal."]}, "notes": ["VASP calculated the energy by the RPA, with exact exchange, on r²SCAN's orbitals, for the structure that r²SCAN relaxed, and moved no atom.", "The error is judged from the changes with the k-mesh and from tests against a second program. The cohesive energy's error also has an allowance for the free atoms, which is largest, and partly a guess, for an open d shell. Both errors leave out the RPA's own error. Between two forms of one formula the elements cancel, which usually leaves an error of 0.01 to 0.025 eV per atom. The calculations went as far as 72 k-points for Pt₂B, with reduced cutoffs on the finest mesh."], "values": {"formation_energy_by_the_RPA_in_eV_per_atom": -0.16, "cohesive_energy_by_the_RPA_in_eV_per_atom": 5.74}, "structure": {"cell": {"a": 2.928, "c": 10.333}, "sites": [["Pt", "4f", "1/3", "2/3", 0.6162], ["B", "2c", "1/3", "2/3", 0.25]], "relaxed_in": "r²SCAN", "starting_structure": "a calculated one from the Materials Project"}, "notes_on_the_results": {"notes": ["Formation energy by the RPA: −0.16 ± 0.03 eV per atom, from fcc Pt (space group Fm-3m) and α-rhombohedral B (space group R-3m), whose energies were found beforehand. Solid Pt and B are as r²SCAN+rVV10 relaxed them.", "r²SCAN itself gives a formation energy of −0.194 eV per atom.", "Cohesive energy by the RPA: 5.74 ± 0.18 eV per atom, from free atoms, without zero-point motion. For comparison, it gives 5.6 ± 0.3 for fcc Pt and 5.59 for α-rhombohedral B, in eV per atom.", "r²SCAN itself gives a cohesive energy of 6.04 eV per atom. On the same structure as the RPA, exact exchange alone gives 2.1 eV per atom. All of these leave out spin–orbit coupling, which lowers a free atom of Pt, whose shell is open. That alone would make a measured cohesive energy lower, by up to about 0.36 eV per atom."], "on_the_method": {"caveats": ["This is the hexagonal structure that was first published. A later study finds Pt₂B to be monoclinic."], "uncertainty_of_the_calculation": {"formation energy": "0.03 eV per atom", "cohesive energy": "0.18 eV per atom"}}}, "run_times": {"this_calculation": ["Choice of k-meshes: 1 s on 4 vCPUs (AMD EPYC).", "VASP, r²SCAN ground state (6 atoms, 3,456 k-points): 2.6 min on 16 vCPUs (AMD EPYC).", "VASP, RPA@r²SCAN total energy with its ground state (6 atoms, 16 k-points, 400 eV cutoff, all bands, 267 eV response cutoff): 9.4 min on 16 vCPUs (AMD EPYC).", "VASP, RPA@r²SCAN total energy at reduced cutoffs with its ground state, 2 runs (6 atoms, 320 eV cutoff, bands to 220 eV, 150 eV response cutoff): 64 s (16 k-points) and 4.2 min (32 k-points) on 16 vCPUs.", "VASP, RPA@r²SCAN total energy at reduced cutoffs with its ground state (6 atoms, 72 k-points, 320 eV cutoff, bands to 220 eV, 150 eV response cutoff): 6.9 min on 32 vCPUs (Intel Xeon).", "Together these used 8.3 vCPU-hours."]}}